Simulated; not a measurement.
{"formula": "Sr3NiAs2", "space_group": "Pnma", "property": "relaxed structure and formation energy", "method": {"name": "r²SCAN+rVV10", "program": "dft"}, "notes": ["A learned potential took the relaxation's first steps, and DFT finished it. No distortion of lower symmetry was looked for, except any that an order of spins or orbitals brings, so the crystal may be unstable against one.", "The hull is built from a list of measured and predicted phases of these elements, in the same method. Most of those were relaxed by a learned potential and then loosely by DFT, which in a few left the potential's cell as it was.", "In our tests the cohesive energies of 22 transition metals missed by 0.4 eV per atom on average, and a compound carries its elements' errors in proportion.", "A label such as Sr1 counts that element's sites, in the structure's order.", "Our list of phases has no other structure of this formula, so none was compared."], "caution": "Some of these results are doubtful; see the notes after them.", "structure": {"cell": {"a": 11.997, "b": 4.366, "c": 12.086}, "sites": [["Sr", "4c", 0.0593, 0.25, 0.1241], ["Sr", "4c", 0.2125, 0.25, 0.8029], ["Sr", "4c", 0.3817, 0.25, 0.0537], ["Ni", "4c", 0.1269, 0.25, 0.363], ["As", "4c", 0.2995, 0.25, 0.4851], ["As", "4c", 0.4694, 0.25, 0.8151]], "relaxed_in": "r²SCAN+rVV10", "before_relaxation": {"source": "a guess, made by putting other elements into a known structure and scaling its cell", "space_group": "Pnma", "cell": {"a": 12.088, "b": 4.454, "c": 12.105}, "sites": [["Sr", "4c", 0.0584, 0.25, 0.1235], ["Sr", "4c", 0.2136, 0.25, 0.8073], ["Sr", "4c", 0.382, 0.25, 0.0506], ["Ni", "4c", 0.1256, 0.25, 0.3651], ["As", "4c", 0.3045, 0.25, 0.4905], ["As", "4c", 0.4782, 0.25, 0.8103]]}}, "values": {"formation_energy_eV_per_atom": -1.011, "energy_above_hull_meV_per_atom": 120, "cohesive_energy_eV_per_atom": 3.82, "band_gap_eV": 0.0, "states_at_fermi_level_per_eV_per_atom": 0.08, "unenhanced_sommerfeld_coefficient_mJ_per_K2_per_mol_of_atoms": 0.18, "density_g_per_cm3": 4.95, "volume_Å3_per_atom": 26.38, "magnetic_order": "none", "dimensions_of_bonding": 3, "is_polar": false, "nearest_neighbours_Å": {"Ni–As": 2.54, "Sr–Ni": 3.0, "Sr–As": 3.07}, "neighbours": {"Sr1": "1 Ni at 3.00 Å and 5 As (2 at 3.20, 2 at 3.23 and 1 at 3.38 Å)", "Sr2": "2 Ni at 3.00 Å, 5 As (4 at 3.09 to 3.25 and 1 at 3.98 Å) and 3 Sr (1 at 3.65 and 2 at 3.89 Å)", "Sr3": "5 As (1 at 3.07, 2 at 3.19 and 2 at 3.24 Å), 3 Ni (1 at 3.11 and 2 at 3.18 Å) and 6 Sr at 3.65 to 3.96 Å", "Ni": "3 As at 2.54 Å and 6 Sr (3 at 3.00, 1 at 3.11 and 2 at 3.18 Å) [NiAs₃ trigonal plane]", "As1": "1 Ni at 2.54 Å and 8 Sr (7 at 3.10 to 3.38 and 1 at 3.98 Å)", "As2": "2 Ni at 2.54 Å (119° apart) and 7 Sr at 3.07 to 3.25 Å"}, "lowest_mixture_of_other_formulas": [{"formula": "Sr3As2", "space_group": "Pnma", "share_of_atoms": 0.833, "formation_energy_eV_per_atom": -1.357, "structure_is_by_analogy": true}, {"formula": "Ni", "share_of_atoms": 0.167}], "energy_above_that_mixture_meV_per_atom": 120}, "notes_on_the_results": {"notes": ["The states at the Fermi level are averaged over about 0.1 eV. Its bands overlap so little that this average may be what gives it most of them, so they and the Sommerfeld coefficient are only rough.", "Through its 5 As, Sr1 shares edges with 11 Sr and 1 Ni, and corners with 11 Sr (Sr–As–Sr 128 to 151°) and 5 Ni. Through its 5 As, Sr2 shares a face with 1 Sr, edges with 7 Sr and 2 Ni, and corners with 16 Sr (Sr–As–Sr 89 to 151°) and 3 Ni. Through its 5 As, Sr3 shares a face with 1 Sr, edges with 8 Sr and 3 Ni, and corners with 13 Sr (Sr–As–Sr 125 to 151°) and 2 Ni. Through its 3 As, Ni shares edges with 6 Sr, and corners with 10 Sr and 2 Ni (Ni–As–Ni 119°).", "The formation energy is relative to fcc Sr (ferromagnetic in r²SCAN+rVV10, unlike the real metal; the moments lower that metal by about 8 meV per Sr atom), ferromagnetic fcc Ni and grey As.", "No lower state came from starting with parallel spins.", "Any gap is under 0.05 eV, as the valence and conduction bands touch or nearly do.", "Its bands, in r²SCAN+rVV10, touch or overlap only slightly, and that functional can close a real gap."], "on_the_method": {"known_error": "On compounds with a large volume per atom in our tests, it missed measured formation enthalpies by 0.06 eV per atom and volumes by 1.7% on average. Its competing phases and elements may have used any of our builds. Put on one zero, their energies agreed within 0.13 meV per atom in nine of ten, but about one magnetic run in fifty ended in another state."}}, "run_times": {"relaxation_and_ground_state": ["The learned potential PET-OMat, first guess at the structure, which DFT may not use (24 atoms): 11 s on 4 vCPUs (AMD EPYC).", "r²SCAN+rVV10 single point, 5 runs (24 atoms): from 15 s (48 k-points, light settings) to 39 s (144 k-points) on 16 vCPUs (Intel Xeon), summing to 2.5 min.", "r²SCAN+rVV10 relaxation (24 atoms, 81 k-points, 5 steps): 33 s on 16 vCPUs (Intel Xeon).", "r²SCAN+rVV10 single point with band energies, 2 runs (24 atoms, 84 k-points): 30 s (bands at 14 k-points) and 63 s (bands at 75 k-points) on 16 vCPUs (Intel Xeon).", "Together these used 74 vCPU-minutes."]}}